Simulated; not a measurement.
{"formula": "Zr2MnNi2", "space_group": "Immm", "property": "Bader charges", "method": {"name": "r²SCAN, with Bader's analysis of the density", "program": "our DFT code", "known_error": "In our tests on over 100 crystals, our DFT code's and VASP's mean charges of an element differed by 0.01 e in the median, and by about 0.3 e at most, in perchlorates, where our DFT code's match a calculation with all the electrons."}, "notes": ["A Bader charge is not an oxidation state: in a salt it's usually smaller, and in an alloy it also counts how the atoms share the space.", "Our own script averages the atoms' charges, and gives any maximum of the density on a bond between two like atoms of a non-metal or metalloid to those atoms.", "Electrons between the atoms, as in an electride, count as an atom's unless the density has a maximum there.", "The remaining notes are on the crystal's structure and ground state.", "r²SCAN can give a metal moments that are too large, or that the real one lacks, and can choose the wrong order."], "values": {"mean_charges_e": {"Zr": 1.37, "Mn": -0.04, "Ni": -1.36}, "mean_basin_volumes_Å3": {"Zr": 15.3, "Mn": 15.2, "Ni": 17.5}}, "structure": {"cell": {"a": 4.049, "b": 5.155, "c": 7.732}, "sites": [["Zr", "4i", 0, 0, 0.2962], ["Mn", "2b", 0, 0.5, 0.5], ["Ni", "4g", 0, 0.2664, 0]], "relaxed_in": "r²SCAN", "starting_structure": "a calculated one from the Alexandria database"}, "ground_state": {"method": "r²SCAN", "program": "our DFT code", "energy_above_hull_meV_per_atom": 32, "magnetic_order": "antiferromagnetic"}, "run_times": {"this_property": ["Our DFT code, r²SCAN single point with Bader charges (10 atoms, 560 k-points, spin-polarised): 42 s on 16 vCPUs (Intel Xeon)."]}}